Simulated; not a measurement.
{"formula": "PmSeCl", "space_group": "P2_1/m", "property": "effective masses", "method": {"name": "r²SCAN+rVV10 without spin–orbit coupling or phonons, as the bare bands' conductivity masses, averaged over each edge's carriers at 300 K", "program": "Our DFT code and BoltzTraP2 26.3.1", "known_error": "We have no test with 4f electrons in the core, and in our tests against HSE06 with spin–orbit coupling, r²SCAN's mean masses were 8% off for the electrons of 12 semiconductors and 13% off for the holes of nine, which were mostly too light."}, "notes": ["A carrier's mass is the harmonic mean over directions.", "The distance to the next band is the least at one k-point, among the states within 0.1 eV of the edge.", "Real 4f levels, which are left out, can lie within the gap, and then take the place of a band edge.", "Values are capped at 50 mₑ. A heavier mass is only rough, and the interpolation's noise can make it far too light.", "Coordinates of k are in the reciprocal axes of the conventional cell.", "The remaining notes are on the crystal's structure and ground state.", "Pm is calculated as trivalent, with its 4f electrons held in the core, so their moment and levels are left out. Its PAW file is pslibrary's, regenerated with an added f projector that was set by agreement with VASP.", "The gap in r²SCAN+rVV10 is usually too narrow, but the 4f levels that are left out, above all Pr's and Tb's, can really lie inside a wide gap, and make the real one narrower still."], "caution": "The crystal's structure or ground state is in some doubt; see the notes after the results.", "structure": {"cell": {"a": 5.625, "b": 4.354, "c": 7.245, "beta": 108.8}, "sites": [["Pm", "2e", 0.1645, 0.25, 0.2992], ["Se", "2e", 0.719, 0.25, 0.4206], ["Cl", "2e", 0.7569, 0.25, 0.9382]], "relaxed_in": "r²SCAN+rVV10", "starting_structure": "a calculated one from the Alexandria database"}, "values": {"electron_mass_mₑ": 1.2, "electron_masses_by_direction_mₑ": {"at 19° from [10−1]": 0.96, "along b": 1.3, "at 4° from [101]": 1.6}, "electron_density_of_states_mass_mₑ": 2.7, "effective_density_of_conduction_states_at_300_K_per_cm3": 1.1e+20, "conduction_bottom_at": "zone-boundary point k = (0.5, 0, 0)", "distance_to_the_next_conduction_band_eV": 0.3, "hole_mass_mₑ": 0.51, "hole_masses_by_direction_mₑ": {"along a": 0.23, "along b": 0.62, "normal to the ab plane": "over 50"}, "hole_density_of_states_mass_mₑ": 1.4, "effective_density_of_valence_states_at_300_K_per_cm3": 4.1e+19, "valence_top_at": "Γ", "distance_to_the_next_valence_band_eV": 0.36}, "ground_state": {"method": "r²SCAN+rVV10", "program": "our DFT code", "energy_above_hull_meV_per_atom": 28, "magnetic_order_without_4f_moments": "none"}, "notes_on_the_results": {"notes": ["Holes, whose edge lies at Γ: 0.23 mₑ along a, 0.62 along b and 100 normal to the ab plane, with a harmonic mean of 0.51. Their density-of-states mass, with all bands and valleys, is 1.38 mₑ. At the edge's own wavevector, the next band lies 0.60 eV lower. Among the states within 0.1 eV of the edge, that vertical distance falls to about 0.36 eV.", "The remaining notes are on the crystal's structure and ground state.", "Another structure of this formula, one built by analogy with a form of LaSeCl, in space group Pnma, lies 25 meV per atom below the crystal."]}, "run_times": {"this_property": ["Our DFT code, r²SCAN+rVV10 single point with band energies (6 atoms, 60 k-points, bands at 93 k-points): 6 s on 4 vCPUs (AMD EPYC).", "Our DFT code, r²SCAN+rVV10 single point with band energies, 4 runs (6 atoms, 60 k-points): from 6 s (bands at 257 k-points) to 10 s (bands at 320 k-points) on 16 vCPUs (Intel Xeon), summing to 34 s.", "BoltzTraP2, band interpolation and Boltzmann transport (6 atoms, 5 bands, 609 irreducible k-points): 5 s on 4 vCPUs (AMD EPYC).", "Together these used 9.8 vCPU-minutes."]}}